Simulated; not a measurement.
{"series": "A molecule breaks one of a surface atom's bonds (the etchant: HF; the surface: amorphous SiO₂ with 1.4 free OH per nm²; the site: 1; the bond: to *O (a back bond); the atom's end groups: F₃; the atom's bonds to the solid: 1; the earlier steps: 2 × HF)", "what_changes": "the proton's relay", "about": "These values are gathered from the members' own records, and the series may have further members that aren't given here. A pair of members is compared in the methods that have both. The methods disagree on it if two put it in opposite orders, each by more than any stated margin, and it's otherwise too close to tell if one is within that margin. Signs are counted likewise. A percentage is null where the mean size is within the margin. Agreement between methods doesn't show that they're right.", "quantities": [{"quantity": "the barrier from the lowest earlier minimum on the surface to the saddle, in eV", "methods_and_checks": ["Plane-wave PAW DFT on slabs in VASP 6.6.1, with no zero-point terms. A learned potential proposed the structures, r²SCAN+rVV10 converged them, and any other method is a single point on those. Where 17 saddles from the same search were set against experiments, mostly for small molecules on silicon and metals, r²SCAN+rVV10's energy from the gas was off by 0.38 eV on average (70% of their mean size), and too low in 16. Against seven measured activation energies of eliminations from silanes, halodisilanes and germanes in the gas, r²SCAN+rVV10 with zero-point terms was off by 0.18 eV on average (8%), and missed our mark on the changes between like reactions (0.28 eV off, or about 100% of their mean size). On those molecules ωB97M-V (7%) and CCSD(T) (5%) met our marks. The highest step of one atom's removal didn't predict the measured activation energies of eight whole etches of Si and SiO₂, and missed our mark. Three of those, all by halogens or their atoms, had a stage for which no path to a stable product was found, and the other five were off by 0.8 eV on average (about 80%). These checks, and any counts of repeated searches, are from calculations in our DFT code, another code. The quickest 26 of 28 steps that were searched afresh in both codes had the same sort of outcome, though in one a search found only a part of the path. Their r²SCAN+rVV10 barriers and other energies differed by a mean 0.018 eV (under 2%), and by at most 0.05 eV but for two reaction energies (0.13 and 0.28 eV), whose searches probably found different products. The other 2 weren't compared. RPBE has no dispersion term, so can put a state that dispersion binds, as it does a large adsorbed molecule, far too high. The methods' agreement is therefore also counted without it. A value “on a cluster” is a hybrid's on the slab, corrected to the named method on a cluster that is cut from it, and so isn't independent of that hybrid's."], "members": [{"member": "HF", "note": "Its own record lists a doubt.", "r²SCAN+rVV10": 0.97, "CCSD(T) on a cluster": 1.32, "HSE06-D3(BJ)": 1.15, "rev-vdW-DF2": 0.99, "RPBE": 1.42, "ωB97M-V on a cluster": 1.17}, {"member": "H₂O", "note": "Its own record lists a doubt.", "r²SCAN+rVV10": 0.4, "CCSD(T) on a cluster": 0.59, "HSE06-D3(BJ)": 0.51, "rev-vdW-DF2": 0.47, "RPBE": 0.58, "ωB97M-V on a cluster": 0.48}, {"member": "NH₃", "note": "Only a later part of the step has a saddle."}, {"member": "a group of the surface", "note": "Only a later part of the step has a saddle."}, {"member": "none", "note": "Its own record lists a doubt.", "r²SCAN+rVV10": 1.11, "HSE06-D3(BJ)": 1.14, "rev-vdW-DF2": 1.06, "RPBE": 1.07}], "agreement": {"margin": 0.03, "all methods but CCSD(T) on a cluster and RPBE and ωB97M-V on a cluster": {"on_each_member's_sign": {"agree": 3, "disagree": 0}, "on_each_pair's_order": {"agree": 2, "disagree": 0, "too_close_to_tell": 1}}, "all methods": {"on_each_member's_sign": {"agree": 3, "disagree": 0}, "on_each_pair's_order": {"agree": 2, "disagree": 1}}, "HSE06-D3(BJ) against r²SCAN+rVV10": {"on_each_member's_sign": {"agree": 3, "disagree": 0}, "on_each_pair's_order": {"agree": 2, "disagree": 0, "too_close_to_tell": 1}, "mean_difference": 0.107, "mean_absolute_difference_as_percent_of_the_mean_size": 12.9, "mean_absolute_difference_in_changes_between_members_as_percent_of_their_mean_size": 21.1}, "rev-vdW-DF2 against r²SCAN+rVV10": {"on_each_member's_sign": {"agree": 3, "disagree": 0}, "on_each_pair's_order": {"agree": 3, "disagree": 0}, "mean_difference": 0.0133, "mean_absolute_difference_as_percent_of_the_mean_size": 5.6, "mean_absolute_difference_in_changes_between_members_as_percent_of_their_mean_size": 16.9}, "RPBE against r²SCAN+rVV10": {"on_each_member's_sign": {"agree": 3, "disagree": 0}, "on_each_pair's_order": {"agree": 2, "disagree": 1}, "mean_difference": 0.197, "mean_absolute_difference_as_percent_of_the_mean_size": 27.0, "mean_absolute_difference_in_changes_between_members_as_percent_of_their_mean_size": 69.0}, "CCSD(T) on a cluster against r²SCAN+rVV10": {"on_each_member's_sign": {"agree": 2, "disagree": 0}, "on_each_pair's_order": {"agree": 1, "disagree": 0}, "mean_difference": 0.27, "mean_absolute_difference_as_percent_of_the_mean_size": 39.4, "mean_absolute_difference_in_changes_between_members_as_percent_of_their_mean_size": 28.1}, "ωB97M-V on a cluster against r²SCAN+rVV10": {"on_each_member's_sign": {"agree": 2, "disagree": 0}, "on_each_pair's_order": {"agree": 1, "disagree": 0}, "mean_difference": 0.14, "mean_absolute_difference_as_percent_of_the_mean_size": 20.4, "mean_absolute_difference_in_changes_between_members_as_percent_of_their_mean_size": 21.1}}}, {"quantity": "the largest rise on the whole way from the reactants to the products, any desorption included, in eV", "methods_and_checks": ["Plane-wave PAW DFT on slabs in VASP 6.6.1, with no zero-point terms. A learned potential proposed the structures, r²SCAN+rVV10 converged them, and any other method is a single point on those. Where 17 saddles from the same search were set against experiments, mostly for small molecules on silicon and metals, r²SCAN+rVV10's energy from the gas was off by 0.38 eV on average (70% of their mean size), and too low in 16. Against seven measured activation energies of eliminations from silanes, halodisilanes and germanes in the gas, r²SCAN+rVV10 with zero-point terms was off by 0.18 eV on average (8%), and missed our mark on the changes between like reactions (0.28 eV off, or about 100% of their mean size). On those molecules ωB97M-V (7%) and CCSD(T) (5%) met our marks. The highest step of one atom's removal didn't predict the measured activation energies of eight whole etches of Si and SiO₂, and missed our mark. Three of those, all by halogens or their atoms, had a stage for which no path to a stable product was found, and the other five were off by 0.8 eV on average (about 80%). These checks, and any counts of repeated searches, are from calculations in our DFT code, another code. The quickest 26 of 28 steps that were searched afresh in both codes had the same sort of outcome, though in one a search found only a part of the path. Their r²SCAN+rVV10 barriers and other energies differed by a mean 0.018 eV (under 2%), and by at most 0.05 eV but for two reaction energies (0.13 and 0.28 eV), whose searches probably found different products. The other 2 weren't compared. RPBE has no dispersion term, so can put a state that dispersion binds, as it does a large adsorbed molecule, far too high. The methods' agreement is therefore also counted without it. A value “on a cluster” is a hybrid's on the slab, corrected to the named method on a cluster that is cut from it, and so isn't independent of that hybrid's."], "members": [{"member": "HF", "note": "Its own record lists a doubt. It includes the relay's own desorption.", "r²SCAN+rVV10": 1.3, "CCSD(T) on a cluster": 1.32, "HSE06-D3(BJ)": 1.24, "rev-vdW-DF2": 1.16, "RPBE": 1.42, "ωB97M-V on a cluster": 1.21}, {"member": "H₂O", "note": "Its own record lists a doubt. It includes the relay's own desorption.", "r²SCAN+rVV10": 1.4, "CCSD(T) on a cluster": 1.18, "HSE06-D3(BJ)": 1.28, "rev-vdW-DF2": 1.21, "RPBE": 0.58, "ωB97M-V on a cluster": 1.24}, {"member": "NH₃", "note": "Only a later part of the step has a saddle."}, {"member": "a group of the surface", "note": "Only a later part of the step has a saddle."}, {"member": "none", "note": "Its own record lists a doubt.", "r²SCAN+rVV10": 1.11, "HSE06-D3(BJ)": 1.14, "rev-vdW-DF2": 1.06, "RPBE": 1.07}], "agreement": {"margin": 0.03, "all methods but CCSD(T) on a cluster and RPBE and ωB97M-V on a cluster": {"on_each_member's_sign": {"agree": 3, "disagree": 0}, "on_each_pair's_order": {"agree": 3, "disagree": 0}}, "all methods": {"on_each_member's_sign": {"agree": 3, "disagree": 0}, "on_each_pair's_order": {"agree": 1, "disagree": 2}}, "HSE06-D3(BJ) against r²SCAN+rVV10": {"on_each_member's_sign": {"agree": 3, "disagree": 0}, "on_each_pair's_order": {"agree": 3, "disagree": 0}, "mean_difference": -0.05, "mean_absolute_difference_as_percent_of_the_mean_size": 5.5, "mean_absolute_difference_in_changes_between_members_as_percent_of_their_mean_size": 51.7}, "rev-vdW-DF2 against r²SCAN+rVV10": {"on_each_member's_sign": {"agree": 3, "disagree": 0}, "on_each_pair's_order": {"agree": 3, "disagree": 0}, "mean_difference": -0.127, "mean_absolute_difference_as_percent_of_the_mean_size": 10.0, "mean_absolute_difference_in_changes_between_members_as_percent_of_their_mean_size": 48.3}, "RPBE against r²SCAN+rVV10": {"on_each_member's_sign": {"agree": 3, "disagree": 0}, "on_each_pair's_order": {"agree": 1, "disagree": 2}, "mean_difference": -0.247, "mean_absolute_difference_as_percent_of_the_mean_size": 25.7, "mean_absolute_difference_in_changes_between_members_as_percent_of_their_mean_size": 324.1}, "CCSD(T) on a cluster against r²SCAN+rVV10": {"on_each_member's_sign": {"agree": 2, "disagree": 0}, "on_each_pair's_order": {"agree": 0, "disagree": 1}, "mean_difference": -0.1, "mean_absolute_difference_as_percent_of_the_mean_size": 8.9, "mean_absolute_difference_in_changes_between_members_as_percent_of_their_mean_size": 240.0}, "ωB97M-V on a cluster against r²SCAN+rVV10": {"on_each_member's_sign": {"agree": 2, "disagree": 0}, "on_each_pair's_order": {"agree": 0, "disagree": 0, "too_close_to_tell": 1}, "mean_difference": -0.125, "mean_absolute_difference_as_percent_of_the_mean_size": 9.3, "mean_absolute_difference_in_changes_between_members_as_percent_of_their_mean_size": 70.0}}}, {"quantity": "the saddle's energy from the gas, in eV", "methods_and_checks": ["Plane-wave PAW DFT on slabs in VASP 6.6.1, with no zero-point terms. A learned potential proposed the structures, r²SCAN+rVV10 converged them, and any other method is a single point on those. Where 17 saddles from the same search were set against experiments, mostly for small molecules on silicon and metals, r²SCAN+rVV10's energy from the gas was off by 0.38 eV on average (70% of their mean size), and too low in 16. Against seven measured activation energies of eliminations from silanes, halodisilanes and germanes in the gas, r²SCAN+rVV10 with zero-point terms was off by 0.18 eV on average (8%), and missed our mark on the changes between like reactions (0.28 eV off, or about 100% of their mean size). On those molecules ωB97M-V (7%) and CCSD(T) (5%) met our marks. The highest step of one atom's removal didn't predict the measured activation energies of eight whole etches of Si and SiO₂, and missed our mark. Three of those, all by halogens or their atoms, had a stage for which no path to a stable product was found, and the other five were off by 0.8 eV on average (about 80%). These checks, and any counts of repeated searches, are from calculations in our DFT code, another code. The quickest 26 of 28 steps that were searched afresh in both codes had the same sort of outcome, though in one a search found only a part of the path. Their r²SCAN+rVV10 barriers and other energies differed by a mean 0.018 eV (under 2%), and by at most 0.05 eV but for two reaction energies (0.13 and 0.28 eV), whose searches probably found different products. The other 2 weren't compared. RPBE has no dispersion term, so can put a state that dispersion binds, as it does a large adsorbed molecule, far too high. The methods' agreement is therefore also counted without it. A value “on a cluster” is a hybrid's on the slab, corrected to the named method on a cluster that is cut from it, and so isn't independent of that hybrid's."], "members": [{"member": "HF", "note": "Its own record lists a doubt.", "r²SCAN+rVV10": -0.28, "CCSD(T) on a cluster": 0.24, "HSE06-D3(BJ)": 0.02, "rev-vdW-DF2": -0.13, "RPBE": 0.72, "ωB97M-V on a cluster": 0.06}, {"member": "H₂O", "note": "Its own record lists a doubt.", "r²SCAN+rVV10": -1.0, "CCSD(T) on a cluster": -0.54, "HSE06-D3(BJ)": -0.71, "rev-vdW-DF2": -0.76, "RPBE": 0.18, "ωB97M-V on a cluster": -0.72}, {"member": "NH₃", "note": "Only a later part of the step has a saddle."}, {"member": "a group of the surface", "note": "Only a later part of the step has a saddle."}, {"member": "none", "note": "Its own record lists a doubt.", "r²SCAN+rVV10": 0.54, "CCSD(T) on a cluster": 0.83, "HSE06-D3(BJ)": 0.69, "rev-vdW-DF2": 0.58, "RPBE": 0.95, "ωB97M-V on a cluster": 0.7}], "agreement": {"margin": 0.03, "all methods but CCSD(T) on a cluster and RPBE and ωB97M-V on a cluster": {"on_each_member's_sign": {"agree": 2, "disagree": 0, "too_close_to_tell": 1}, "on_each_pair's_order": {"agree": 3, "disagree": 0}}, "all methods": {"on_each_member's_sign": {"agree": 1, "disagree": 2}, "on_each_pair's_order": {"agree": 3, "disagree": 0}}, "HSE06-D3(BJ) against r²SCAN+rVV10": {"on_each_member's_sign": {"agree": 2, "disagree": 0, "too_close_to_tell": 1}, "on_each_pair's_order": {"agree": 3, "disagree": 0}, "mean_difference": 0.247, "mean_absolute_difference_as_percent_of_the_mean_size": 40.7, "mean_absolute_difference_in_changes_between_members_as_percent_of_their_mean_size": 9.7}, "rev-vdW-DF2 against r²SCAN+rVV10": {"on_each_member's_sign": {"agree": 3, "disagree": 0}, "on_each_pair's_order": {"agree": 3, "disagree": 0}, "mean_difference": 0.143, "mean_absolute_difference_as_percent_of_the_mean_size": 23.6, "mean_absolute_difference_in_changes_between_members_as_percent_of_their_mean_size": 13.0}, "CCSD(T) on a cluster against r²SCAN+rVV10": {"on_each_member's_sign": {"agree": 2, "disagree": 1}, "on_each_pair's_order": {"agree": 3, "disagree": 0}, "mean_difference": 0.423, "mean_absolute_difference_as_percent_of_the_mean_size": 69.8, "mean_absolute_difference_in_changes_between_members_as_percent_of_their_mean_size": 14.9}, "RPBE against r²SCAN+rVV10": {"on_each_member's_sign": {"agree": 1, "disagree": 2}, "on_each_pair's_order": {"agree": 3, "disagree": 0}, "mean_difference": 0.863, "mean_absolute_difference_as_percent_of_the_mean_size": 142.3, "mean_absolute_difference_in_changes_between_members_as_percent_of_their_mean_size": 50.0}, "ωB97M-V on a cluster against r²SCAN+rVV10": {"on_each_member's_sign": {"agree": 2, "disagree": 1}, "on_each_pair's_order": {"agree": 3, "disagree": 0}, "mean_difference": 0.26, "mean_absolute_difference_as_percent_of_the_mean_size": 42.9, "mean_absolute_difference_in_changes_between_members_as_percent_of_their_mean_size": 11.7}}}, {"quantity": "the adsorption energy, in eV", "methods_and_checks": ["Plane-wave PAW DFT on slabs in VASP 6.6.1, with no zero-point terms. A learned potential proposed the structures, r²SCAN+rVV10 converged them, and any other method is a single point on those. Where 17 saddles from the same search were set against experiments, mostly for small molecules on silicon and metals, r²SCAN+rVV10's energy from the gas was off by 0.38 eV on average (70% of their mean size), and too low in 16. Against seven measured activation energies of eliminations from silanes, halodisilanes and germanes in the gas, r²SCAN+rVV10 with zero-point terms was off by 0.18 eV on average (8%), and missed our mark on the changes between like reactions (0.28 eV off, or about 100% of their mean size). On those molecules ωB97M-V (7%) and CCSD(T) (5%) met our marks. The highest step of one atom's removal didn't predict the measured activation energies of eight whole etches of Si and SiO₂, and missed our mark. Three of those, all by halogens or their atoms, had a stage for which no path to a stable product was found, and the other five were off by 0.8 eV on average (about 80%). These checks, and any counts of repeated searches, are from calculations in our DFT code, another code. The quickest 26 of 28 steps that were searched afresh in both codes had the same sort of outcome, though in one a search found only a part of the path. Their r²SCAN+rVV10 barriers and other energies differed by a mean 0.018 eV (under 2%), and by at most 0.05 eV but for two reaction energies (0.13 and 0.28 eV), whose searches probably found different products. The other 2 weren't compared. RPBE has no dispersion term, so can put a state that dispersion binds, as it does a large adsorbed molecule, far too high. The methods' agreement is therefore also counted without it. A value “on a cluster” is a hybrid's on the slab, corrected to the named method on a cluster that is cut from it, and so isn't independent of that hybrid's."], "members": [{"member": "HF", "note": "Its own record lists a doubt.", "r²SCAN+rVV10": -1.25, "CCSD(T) on a cluster": -1.08, "HSE06-D3(BJ)": -1.13, "rev-vdW-DF2": -1.12, "RPBE": -0.7, "ωB97M-V on a cluster": -1.11}, {"member": "H₂O", "note": "Its own record lists a doubt.", "r²SCAN+rVV10": -1.4, "CCSD(T) on a cluster": -1.13, "HSE06-D3(BJ)": -1.22, "rev-vdW-DF2": -1.23, "RPBE": -0.4, "ωB97M-V on a cluster": -1.2}, {"member": "NH₃", "note": "Its own record lists a doubt. Its path starts with one bond already parted, for which no saddle was located.", "r²SCAN+rVV10": -1.64, "CCSD(T) on a cluster": -1.29, "HSE06-D3(BJ)": -1.46, "rev-vdW-DF2": -1.53, "RPBE": -0.73, "ωB97M-V on a cluster": -1.38}, {"member": "a group of the surface", "note": "Its own record lists a doubt. Its path starts with one bond already parted, for which no saddle was located.", "r²SCAN+rVV10": -0.56, "HSE06-D3(BJ)": -0.45, "rev-vdW-DF2": -0.48, "RPBE": -0.13}, {"member": "none", "note": "Its own record lists a doubt.", "r²SCAN+rVV10": -0.56, "HSE06-D3(BJ)": -0.45, "rev-vdW-DF2": -0.48, "RPBE": -0.12}], "agreement": {"margin": 0.03, "all methods but CCSD(T) on a cluster and RPBE and ωB97M-V on a cluster": {"on_each_member's_sign": {"agree": 5, "disagree": 0}, "on_each_pair's_order": {"agree": 9, "disagree": 0, "too_close_to_tell": 1}}, "all methods": {"on_each_member's_sign": {"agree": 5, "disagree": 0}, "on_each_pair's_order": {"agree": 7, "disagree": 1, "too_close_to_tell": 2}}, "HSE06-D3(BJ) against r²SCAN+rVV10": {"on_each_member's_sign": {"agree": 5, "disagree": 0}, "on_each_pair's_order": {"agree": 9, "disagree": 0, "too_close_to_tell": 1}, "mean_difference": 0.14, "mean_absolute_difference_as_percent_of_the_mean_size": 12.9, "mean_absolute_difference_in_changes_between_members_as_percent_of_their_mean_size": 7.0}, "rev-vdW-DF2 against r²SCAN+rVV10": {"on_each_member's_sign": {"agree": 5, "disagree": 0}, "on_each_pair's_order": {"agree": 9, "disagree": 0, "too_close_to_tell": 1}, "mean_difference": 0.114, "mean_absolute_difference_as_percent_of_the_mean_size": 10.5, "mean_absolute_difference_in_changes_between_members_as_percent_of_their_mean_size": 7.7}, "RPBE against r²SCAN+rVV10": {"on_each_member's_sign": {"agree": 5, "disagree": 0}, "on_each_pair's_order": {"agree": 7, "disagree": 1, "too_close_to_tell": 2}, "mean_difference": 0.666, "mean_absolute_difference_as_percent_of_the_mean_size": 61.6, "mean_absolute_difference_in_changes_between_members_as_percent_of_their_mean_size": 53.7}, "CCSD(T) on a cluster against r²SCAN+rVV10": {"on_each_member's_sign": {"agree": 3, "disagree": 0}, "on_each_pair's_order": {"agree": 3, "disagree": 0}, "mean_difference": 0.263, "mean_absolute_difference_as_percent_of_the_mean_size": 18.4, "mean_absolute_difference_in_changes_between_members_as_percent_of_their_mean_size": 46.2}, "ωB97M-V on a cluster against r²SCAN+rVV10": {"on_each_member's_sign": {"agree": 3, "disagree": 0}, "on_each_pair's_order": {"agree": 3, "disagree": 0}, "mean_difference": 0.2, "mean_absolute_difference_as_percent_of_the_mean_size": 14.0, "mean_absolute_difference_in_changes_between_members_as_percent_of_their_mean_size": 30.8}}}, {"quantity": "the reaction energy, in eV", "methods_and_checks": ["Plane-wave PAW DFT on slabs in VASP 6.6.1, with no zero-point terms. A learned potential proposed the structures, r²SCAN+rVV10 converged them, and any other method is a single point on those. Where 17 saddles from the same search were set against experiments, mostly for small molecules on silicon and metals, r²SCAN+rVV10's energy from the gas was off by 0.38 eV on average (70% of their mean size), and too low in 16. Against seven measured activation energies of eliminations from silanes, halodisilanes and germanes in the gas, r²SCAN+rVV10 with zero-point terms was off by 0.18 eV on average (8%), and missed our mark on the changes between like reactions (0.28 eV off, or about 100% of their mean size). On those molecules ωB97M-V (7%) and CCSD(T) (5%) met our marks. The highest step of one atom's removal didn't predict the measured activation energies of eight whole etches of Si and SiO₂, and missed our mark. Three of those, all by halogens or their atoms, had a stage for which no path to a stable product was found, and the other five were off by 0.8 eV on average (about 80%). These checks, and any counts of repeated searches, are from calculations in our DFT code, another code. The quickest 26 of 28 steps that were searched afresh in both codes had the same sort of outcome, though in one a search found only a part of the path. Their r²SCAN+rVV10 barriers and other energies differed by a mean 0.018 eV (under 2%), and by at most 0.05 eV but for two reaction energies (0.13 and 0.28 eV), whose searches probably found different products. The other 2 weren't compared. RPBE has no dispersion term, so can put a state that dispersion binds, as it does a large adsorbed molecule, far too high. The methods' agreement is therefore also counted without it. A value “on a cluster” is a hybrid's on the slab, corrected to the named method on a cluster that is cut from it, and so isn't independent of that hybrid's. A relay comes back unchanged, so it can't change this energy. Any differences here only show which forms of the surface and the product each case's search found."], "members": [{"member": "HF", "note": "Its own record lists a doubt.", "r²SCAN+rVV10": 0.05, "CCSD(T) on a cluster": 0.1, "HSE06-D3(BJ)": 0.11, "rev-vdW-DF2": 0.04, "RPBE": -0.33, "ωB97M-V on a cluster": 0.1}, {"member": "H₂O", "note": "Its own record lists a doubt.", "r²SCAN+rVV10": 0.0, "CCSD(T) on a cluster": 0.05, "HSE06-D3(BJ)": 0.06, "rev-vdW-DF2": -0.03, "RPBE": -0.45, "ωB97M-V on a cluster": 0.04}, {"member": "NH₃", "note": "Its own record lists a doubt.", "r²SCAN+rVV10": 0.04, "CCSD(T) on a cluster": 0.09, "HSE06-D3(BJ)": 0.11, "rev-vdW-DF2": 0.03, "RPBE": -0.35, "ωB97M-V on a cluster": 0.09}, {"member": "a group of the surface", "note": "Its own record lists a doubt.", "r²SCAN+rVV10": 0.05, "CCSD(T) on a cluster": 0.09, "HSE06-D3(BJ)": 0.11, "rev-vdW-DF2": 0.04, "RPBE": -0.33, "ωB97M-V on a cluster": 0.1}, {"member": "none", "note": "Its own record lists a doubt.", "r²SCAN+rVV10": 0.05, "CCSD(T) on a cluster": 0.1, "HSE06-D3(BJ)": 0.12, "rev-vdW-DF2": 0.04, "RPBE": -0.33, "ωB97M-V on a cluster": 0.1}], "agreement": {"margin": 0.03, "all methods but CCSD(T) on a cluster and RPBE and ωB97M-V on a cluster": {"on_each_member's_sign": {"agree": 3, "disagree": 0, "too_close_to_tell": 2}, "on_each_pair's_order": {"agree": 4, "disagree": 0, "too_close_to_tell": 6}}, "all methods": {"on_each_member's_sign": {"agree": 0, "disagree": 5}, "on_each_pair's_order": {"agree": 4, "disagree": 0, "too_close_to_tell": 6}}, "HSE06-D3(BJ) against r²SCAN+rVV10": {"on_each_member's_sign": {"agree": 4, "disagree": 0, "too_close_to_tell": 1}, "on_each_pair's_order": {"agree": 4, "disagree": 0, "too_close_to_tell": 6}, "mean_difference": 0.064, "mean_absolute_difference_as_percent_of_the_mean_size": 168.4, "mean_absolute_difference_in_changes_between_members_as_percent_of_their_mean_size": null}, "rev-vdW-DF2 against r²SCAN+rVV10": {"on_each_member's_sign": {"agree": 3, "disagree": 0, "too_close_to_tell": 2}, "on_each_pair's_order": {"agree": 4, "disagree": 0, "too_close_to_tell": 6}, "mean_difference": -0.014, "mean_absolute_difference_as_percent_of_the_mean_size": 36.8, "mean_absolute_difference_in_changes_between_members_as_percent_of_their_mean_size": null}, "CCSD(T) on a cluster against r²SCAN+rVV10": {"on_each_member's_sign": {"agree": 4, "disagree": 0, "too_close_to_tell": 1}, "on_each_pair's_order": {"agree": 4, "disagree": 0, "too_close_to_tell": 6}, "mean_difference": 0.048, "mean_absolute_difference_as_percent_of_the_mean_size": 126.3, "mean_absolute_difference_in_changes_between_members_as_percent_of_their_mean_size": null}, "RPBE against r²SCAN+rVV10": {"on_each_member's_sign": {"agree": 0, "disagree": 4, "too_close_to_tell": 1}, "on_each_pair's_order": {"agree": 4, "disagree": 0, "too_close_to_tell": 6}, "mean_difference": -0.396, "mean_absolute_difference_as_percent_of_the_mean_size": 1042.1, "mean_absolute_difference_in_changes_between_members_as_percent_of_their_mean_size": null}, "ωB97M-V on a cluster against r²SCAN+rVV10": {"on_each_member's_sign": {"agree": 4, "disagree": 0, "too_close_to_tell": 1}, "on_each_pair's_order": {"agree": 4, "disagree": 0, "too_close_to_tell": 6}, "mean_difference": 0.048, "mean_absolute_difference_as_percent_of_the_mean_size": 126.3, "mean_absolute_difference_in_changes_between_members_as_percent_of_their_mean_size": null}}}]}